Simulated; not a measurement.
{"formula": "TiCr5P3", "space_group": "P2_1/m", "property": "altermagnetism and spin splitting", "method": {"name": "r²SCAN", "program": "dft", "known_error": "Its classing of a given order agreed with a second analysis for all 137 antiferromagnets in our tests, so it is as sure as the calculated order and structure."}, "notes": ["The remaining notes are on the crystal's structure and ground state.", "r²SCAN puts the magnetic metals Cr, Fe and Co too low in energy beside many of their compounds, so one that has been made can seem unstable, most of all where that element is among its competing phases.", "r²SCAN can give a metal moments that are too large, or that the real one lacks, and can choose the wrong order.", "r²SCAN's large moments on Cr made several metals' volumes over 5% too large in our tests."], "values": {"is_altermagnet": false, "largest_spin_moment_within_a_sphere_μB": 2.53}, "structure": {"cell": {"a": 7.024, "b": 3.57, "c": 9.335, "beta": 99.65}, "sites": [["Ti", "2e", 0.1969, 0.25, 0.2789], ["Cr", "2e", 0.0874, 0.25, 0.5916], ["Cr", "2e", 0.3715, 0.25, 0.0058], ["Cr", "2e", 0.4587, 0.25, 0.5771], ["Cr", "2e", 0.6809, 0.25, 0.2272], ["Cr", "2e", 0.8638, 0.25, -0.0075], ["P", "2e", 0.0831, 0.25, 0.8319], ["P", "2e", 0.5734, 0.25, 0.8246], ["P", "2e", 0.7631, 0.25, 0.4986]], "relaxed_in": "r²SCAN", "starting_structure": "a guess, made by putting other elements into another crystal's structure, and relaxing or resizing it with learned potentials"}, "ground_state": {"method": "r²SCAN", "program": "dft", "energy_above_hull_meV_per_atom": 68, "magnetic_order": "antiferromagnetic"}, "notes_on_the_results": {"notes": ["In the calculated order, spins are opposed in all of the Cr3–Cr3 pairs at 2.42 Å and in all of the Cr2–Cr5 pairs at 2.43 Å. An element's sites are numbered as they come in the structure. The real crystal's pattern can be another.", "It isn't an altermagnet, since a translation takes one spin's atoms to the other's, which makes the two spins' bands the same at every k-point. None of the orders that were searched is one."]}}